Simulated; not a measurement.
{"formula": "PuNCl", "space_group": "R-3m", "property": "electric field gradients and quadrupole couplings", "method": {"name": "r²SCAN+rVV10", "program": "dft", "known_error": "In our tests on 74 crystals, none a known magnet or with a U, 83 quadrupole couplings lay typically 10% from the measured ones, but small ones can be far off, and in four salts with nearly degenerate d orbitals Fe's Mössbauer splittings were mostly 1.6 to 3 times too large."}, "notes": ["The gradients are for atoms at rest. Vzz is the tensor's principal value of largest size. A coupling is the size of eQVzz/h, for the isotope's tabulated quadrupole moment Q (Stone, IAEA, INDC(NDS)-0833, 2021).", "Spin–orbit coupling is left out, which can move the gradients at and beside Pu. In our tests it moved some heavy elements' by next to nothing, and Bi's in Bi₂Se₃ by over half.", "The remaining notes are on the crystal's structure and ground state.", "A partly filled 5f shell has several states in r²SCAN, and a calculation can end in one that is up to 0.1 eV per atom above the lowest, with another gap and another ranking of the magnetic orders.", "r²SCAN puts the filled 5f levels of plutonium too high and the empty ones too low, so the real gap may be much wider than r²SCAN's, as it was by 1.5 to 2 eV in our tests of three dioxides.", "r²SCAN+rVV10 can choose the wrong magnetic order, or give one to a crystal that really has none."], "caution": "The crystal's structure or ground state is in some doubt; see the notes after the results.", "values": {"sites": {"Pu": {"Vzz_1e21_V_per_m2": null}, "N": {"Vzz_1e21_V_per_m2": -0.75, "asymmetry": 0.28, "isotope": "14N", "quadrupole_coupling_size_MHz": 0.371, "highest_NQR_line_MHz": 0.304}, "Cl": {"Vzz_1e21_V_per_m2": 2.51, "asymmetry": 0.24, "isotope": "35Cl", "quadrupole_coupling_size_MHz": 4.95, "highest_NQR_line_MHz": 2.5}}}, "structure": {"cell": {"a": 3.831, "c": 27.995}, "sites": [["Pu", "6c", 0, 0, 0.2168], ["N", "6c", 0, 0, 0.1367], ["Cl", "6c", 0, 0, 0.3852]], "relaxed_in": "r²SCAN+rVV10", "starting_structure": "a calculated one, made by putting other elements into a structure from the Materials Project or the Crystallography Open Database and relaxing it with the learned potential PET-OMat"}, "ground_state": {"method": "r²SCAN+rVV10", "program": "dft", "energy_above_hull_meV_per_atom": null, "magnetic_order": "ferromagnetic", "kind_of_order_is_decided_in_this_method": false}, "notes_on_the_results": {"notes": ["In 10²¹ V/m², Vzz comes out as +9.79 (asymmetry 0.16) at Pu. That isn't given as a value, since the f shell may be partly filled, and this calculation can't be relied on for which of its orbitals are filled.", "By Löwdin's projections, Cl's p orbital along the axis of Vzz holds 1.74 electrons, and the two across it 1.77 each on average. These counts move charge from anions to cations, so they compare only between sites with like neighbours, and to about 0.03 electron. In our tests an imbalance of under 0.2 electron followed the gradient poorly.", "The gradients are those of the magnetic state, whose order, uneven filling of the orbitals or slight distortion can give a site a gradient or an asymmetry that the structure's symmetry forbids. Where it makes a site's atoms differ, the largest is given. Vzz runs from +1.41 to +2.51 at Cl, from +6.10 to +9.79 at Pu and from −0.75 to −0.53 at N. An NQR line leaves out the hyperfine field of that order, which would split it.", "The remaining notes are on the crystal's structure and ground state.", "The ground state's moments on plutonium are the spins alone, without the orbital moments that spin–orbit coupling brings. The real moments on plutonium, and their order, may be quite different, or they may vanish.", "The magnetic order is undecided, since the lowest states are too close to rank with confidence.", "An order of the f orbitals strains the crystal by up to 0.6% and shifts atoms by up to 0.04 Å, which is averaged out in the structure that is given.", "The f electrons can settle in several states here, and a plain start needn't reach the lowest. So after a first relaxation and search of the magnetic orders, the DFT code searched for it, on coarse settings and with no symmetry imposed. The r²SCAN+rVV10 structure and order were then found again, starting from that search's orbitals, which may have less symmetry than the structure that is given. A lower state may still exist, as in a larger cell. The crystal isn't compared with competing phases, since their orbitals weren't searched in that way. Even so, it lies at least about 8 meV per atom above another structure of this formula, one built by analogy with a form of UNCl. The ground state wasn't run with spin–orbit coupling, since such a run can't be started from chosen orbitals here."]}, "run_times": {"this_property": ["r²SCAN+rVV10 single point with electric field gradients (6 atoms, 320 k-points, spin-polarised): 14 min on 4 vCPUs (Intel Xeon).", "r²SCAN+rVV10 single point (6 atoms, 320 k-points, spin-polarised): 7.7 min on 4 vCPUs (Intel Xeon).", "Together these used 86 vCPU-minutes."]}}